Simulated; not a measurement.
{"formula": "Ba3SrPa2N6", "space_group": "C2/m", "property": "spin–orbit splittings at the band edges", "method": {"name": "r²SCAN with spin–orbit coupling", "program": "dft", "known_error": "In our tests on 11 semiconductors with no atom heavier than tellurium, r²SCAN's split-off energies were typically 5% under the measured ones (in Carrier and Wei, arXiv:cond-mat/0403409), while its gaps are usually too narrow, and its spin splittings have had only one test against measurement (Sakano et al., arXiv:1205.3005)."}, "notes": ["The bands, and so the gap, were made self-consistent with spin–orbit coupling, with no atom moved.", "The crystal has an inversion, which with time reversal keeps every level twofold, so no band's spins are split.", "Coordinates of k are in the reciprocal axes of the conventional cell.", "The remaining notes are on the crystal's structure and ground state.", "Few compounds of Pa have been made, so a missing competing phase is likelier than usual.", "The ground state's two gaps alone don't show whether spin–orbit coupling has inverted the bands.", "With spin–orbit coupling a gap in r²SCAN is usually too narrow, unless the bands are inverted, so it needn't be nearer the real one than the gap without."], "caution": "Some of these results are doubtful; see the notes after them.", "structure": {"cell": {"a": 16.67, "b": 3.725, "c": 7.631, "beta": 106.03}, "sites": [["Ba", "2a", 0, 0, 0], ["Ba", "4i", 0.3374, 0, 0.6715], ["Sr", "2c", 0, 0, 0.5], ["Pa", "4i", 0.3307, 0, 0.1703], ["N", "4i", 0.1736, 0, 0.6314], ["N", "4i", 0.1874, 0, 0.0506], ["N", "4i", 0.4643, 0, 0.2363]], "relaxed_in": "r²SCAN", "starting_structure": "a calculated one from the Alexandria database"}, "values": {"r²SCAN_gap_without_the_coupling_eV": 0.21, "r²SCAN_gap_with_the_coupling_eV": 0.08, "valence_top_at": "zone-boundary point k = (1, 0, 0)", "conduction_bottom_at": "zone-boundary point k = (1, 0, 0)", "valence_spin_splitting_meV": 0, "valence_spin_splitting_coefficient_α_eV_Å": 0, "conduction_spin_splitting_meV": 0, "conduction_spin_splitting_coefficient_α_eV_Å": 0}, "ground_state": {"method": "r²SCAN", "program": "dft", "energy_above_hull_meV_per_atom": 13, "magnetic_order": "none"}, "notes_on_the_results": {"notes": ["In so narrow a gap the coupling may have inverted the bands, which this calculation doesn't check.", "Without the coupling, neither edge is a threefold level that lies clear of the other bands, so no split-off energy is given.", "The remaining notes are on the crystal's structure and ground state.", "In r²SCAN, a gap as narrow as this crystal's is often half the real one, or less."]}, "run_times": {"this_property": ["r²SCAN+SOC single point with band energies (12 atoms, 80 k-points, with a search for the band edges over many further k-points): 22 s on 16 vCPUs (Intel Xeon)."]}}